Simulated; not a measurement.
{"material": "amorphous In₅₈Ga₂₆Zn₁₁Zr₅ oxide", "family": "amorphous oxide semiconductors", "design": {"base": "In", "second": "Ga", "second_percent": 26, "third": "Zn", "third_percent": 11, "fourth": "Zr", "fourth_percent": 5}, "nominal_atomic_percent": {"Ga": 10.53, "In": 23.48, "O": 59.51, "Zn": 4.45, "Zr": 2.02}, "method": "One cell of this glass, which learned potentials quenched from the melt and DFT then relaxed. One cell's values scatter about the glass's. Springs kept the hot anions from pairing. So fast a quench leaves more disorder than a real glass has, and the composition may really crystallise or unmix. VASP then calculated the cells in r²SCAN+rVV10 at one k-point, without spin. A cell counts as relaxed if no force is over 0.15 eV/Å. A learned potential proposes how the ions follow a strain or a field, and directions in which it slides are pinned. That can leave one cell's modulus a fifth too high. The moduli are Voigt's averages, an upper bound. Neighbours are counted within 1.32 times the cation's usual distance to its three nearest anions, and their means are over the cations. The mean bond length averages each kind of bond's median. The formation energy is from the elements' crystals and molecules, whose runs had their own cutoff and k-meshes, with no correction. The electrons' responses are plain r²SCAN's. The spectrum is of independent electrons on a finer mesh, with the empty bands raised by HSE06's shift. Tauc's line is fitted where α is 30,000 to 200,000 per cm, and no gap is given where it ends well below the cells' lowest transitions. The index is at 633 nm, from ε∞ in a finite field, with that spectrum's dispersion.", "check_against_measurements": {"summary": "Against measurements on dense films and bulk glasses of oxides and oxynitrides, this method's mean error, and its root-mean-square error in a change, were: density 1% low and 5% (45 cases); Young's modulus 18% low and 21% (29 cases); index 1% high and 3% (34 cases); dielectric constant κ 3% low and 37% (76 cases); Tauc gap 13% low and 23% (31 cases, and 1 with no value). Over amorphous materials of all sorts, they were 1% high and 2% for 50 bond lengths, and 1% high and 13% for 53 coordination numbers. No formation energy or thermal conductivity was compared.", "properties": {"density": {"bar": "met", "least_change_taken_as_resolved": "12%"}, "Young's modulus": {"bar": "missed, with an error in a change of 21% (23% among films), against a bar of 11% and 64% for predicting no change", "least_change_taken_as_resolved": "26%"}, "refractive index": {"bar": "missed, with an error in a change of 4.1% among films, against a bar of 3.5% and 19% for predicting no change", "least_change_taken_as_resolved": "7%"}, "dielectric constant κ": {"bar": "missed, with an error in a change of 37% (45% among films), against a bar of 15% and 90% for predicting no change", "least_change_taken_as_resolved": "57%"}, "mean bond length": {"bar": "missed, with an error in a change of 2.7% among films, against a bar of 2% and 22% for predicting no change", "least_change_taken_as_resolved": "4%"}, "mean coordination number": {"bar": "missed, with an error in a change of 13% (15% among films), against a bar of 10% and 69% for predicting no change", "least_change_taken_as_resolved": "17%"}}}, "atoms_in_the_cell": {"Ga": 10, "In": 24, "O": 60, "Zn": 5, "Zr": 2}, "density_g_per_cm3": 6.325, "youngs_modulus_gpa": 98.839, "mean_coordination": 5.317, "mean_bond_length_angstrom": 2.087, "formation_energy_ev_per_atom": -1.908, "bulk_modulus_gpa": 91.89, "shear_modulus_gpa": 37.418, "failures": [], "structure_from_the_learned_potential": {"cubic_cell_side_angstrom": 10.929, "positions_angstrom": {"Ga": [[7.146, 8.29, 6.095], [9.203, 0.158, 2.567], [0.505, 2.736, 3.396], [1.563, 8.593, 1.969], [2.308, 10.819, 4.392], [9.304, 3.288, 1.962], [7.582, 2.709, 10.534], [7.076, 5.379, 1.073], [3.393, 2.278, 2.47], [0.863, 6.07, 3.967]], "In": [[9.58, 0.202, 5.467], [4.068, 5.984, 1.725], [2.8, 1.18, 9.956], [4.696, 4.26, 9.678], [4.481, 1.876, 6.587], [2.026, 7.23, 9.957], [1.535, 4.03, 0.565], [3.453, 4.554, 4.66], [9.826, 7.799, 0.838], [10.489, 1.787, 8.797], [7.47, 1.837, 7.602], [6.938, 8.448, 2.273], [1.734, 4.169, 7.99], [5.718, 1.062, 1.024], [7.88, 5.638, 3.966], [4.062, 7.231, 7.403], [4.024, 7.976, 4.306], [10.031, 4.101, 5.93], [5.813, 0.009, 4.189], [10.001, 8.195, 4.402], [5.177, 10.02, 8.935], [2.248, 9.874, 7.467], [9.832, 5.084, 9.465], [7.917, 10.259, 10.477]], "O": [[8.202, 3.634, 3.351], [10.173, 1.67, 2.095], [8.457, 7.485, 3.192], [8.616, 9.667, 1.512], [10.451, 2.208, 4.877], [2.009, 1.633, 3.588], [0.797, 7.448, 5.304], [6.377, 1.149, 5.957], [8.05, 5.851, 8.911], [4.556, 6.06, 5.717], [5.824, 10.214, 2.157], [7.967, 3.63, 6.244], [1.218, 0.011, 5.917], [5.743, 3.19, 7.934], [0.466, 9.24, 0.644], [8.424, 4.156, 0.55], [5.665, 5.803, 10.865], [6.026, 8.861, 4.7], [0.943, 8.492, 8.407], [2.792, 6.413, 3.548], [3.935, 0.392, 5.089], [0.288, 7.366, 2.616], [2.889, 3.189, 6.3], [3.351, 8.696, 6.133], [5.423, 3.643, 5.162], [0.11, 6.361, 10.637], [2.611, 9.452, 3.234], [6.183, 8.915, 10.557], [0.338, 2.843, 7.236], [2.366, 6.133, 8.105], [9.903, 5.667, 4.555], [3.014, 5.337, 10.881], [3.596, 8.591, 8.971], [7.857, 7.012, 0.597], [8.787, 9.088, 5.883], [1.248, 4.307, 4.536], [7.3, 6.414, 5.854], [5.814, 2.955, 10.913], [8.671, 2.868, 9.102], [3.714, 0.423, 8.056], [0.995, 0.342, 9.222], [5.38, 5.845, 8.336], [6.756, 0.472, 9.122], [9.18, 8.826, 9.804], [2.879, 7.907, 0.829], [3.38, 4.097, 2.572], [4.958, 7.772, 2.352], [5.074, 1.734, 2.859], [6.275, 8.377, 7.782], [7.832, 1.207, 0.666], [0.339, 3.551, 9.851], [0.107, 4.073, 2.104], [3.073, 3.094, 9.164], [7.956, 0.663, 3.917], [2.489, 2.158, 0.858], [10.391, 10.2, 3.753], [9.263, 0.747, 7.418], [10.728, 5.355, 7.551], [4.264, 10.903, 10.847], [6.223, 5.428, 2.647]], "Zn": [[0.633, 7.046, 7.138], [7.126, 2.562, 4.546], [4.428, 9.158, 0.938], [1.367, 1.975, 5.882], [0.003, 9.618, 9.69]], "Zr": [[6.205, 4.83, 6.616], [6.744, 7.105, 9.522]]}}, "structure_relaxed_by_dft": {"cubic_cell_side_angstrom": 10.892, "positions_angstrom": {"Ga": [[7.143, 8.277, 6.093], [9.188, 0.158, 2.561], [0.487, 2.721, 3.379], [1.548, 8.582, 1.942], [2.278, 10.752, 4.396], [9.281, 3.28, 1.918], [7.544, 2.702, 10.464], [7.027, 5.328, 1.077], [3.374, 2.247, 2.479], [0.859, 6.028, 3.934]], "In": [[9.613, 0.196, 5.475], [4.048, 5.975, 1.701], [2.778, 1.165, 9.934], [4.67, 4.263, 9.636], [4.47, 1.869, 6.583], [1.998, 7.21, 9.912], [1.545, 4.006, 0.572], [3.467, 4.536, 4.631], [9.793, 7.748, 0.834], [10.463, 1.764, 8.777], [7.463, 1.829, 7.562], [6.908, 8.413, 2.219], [1.73, 4.156, 7.965], [5.713, 1.08, 1.044], [7.849, 5.618, 3.956], [4.041, 7.229, 7.375], [4.019, 7.938, 4.297], [10.002, 4.08, 5.919], [5.8, 0.001, 4.192], [9.975, 8.165, 4.365], [5.161, 10.004, 8.926], [2.217, 9.854, 7.468], [9.776, 5.037, 9.446], [7.902, 10.236, 10.448]], "O": [[8.16, 3.633, 3.292], [10.172, 1.668, 2.075], [8.413, 7.464, 3.181], [8.607, 9.627, 1.499], [10.387, 2.196, 4.862], [1.992, 1.62, 3.611], [0.808, 7.424, 5.265], [6.35, 1.12, 5.96], [7.998, 5.791, 8.846], [4.559, 6.06, 5.685], [5.823, 10.199, 2.163], [7.942, 3.612, 6.214], [1.178, 0.018, 5.916], [5.73, 3.191, 7.931], [0.451, 9.21, 0.599], [8.406, 4.159, 0.503], [5.63, 5.802, 10.829], [6.007, 8.829, 4.708], [0.914, 8.443, 8.358], [2.784, 6.381, 3.523], [3.911, 0.398, 5.077], [0.281, 7.334, 2.581], [2.907, 3.209, 6.295], [3.305, 8.685, 6.101], [5.427, 3.638, 5.147], [0.107, 6.321, 10.598], [2.621, 9.426, 3.196], [6.173, 8.896, 10.549], [0.355, 2.81, 7.217], [2.364, 6.114, 8.071], [9.875, 5.636, 4.53], [2.994, 5.326, 10.827], [3.567, 8.591, 8.941], [7.83, 6.965, 0.594], [8.792, 9.067, 5.867], [1.256, 4.268, 4.533], [7.305, 6.399, 5.857], [5.789, 2.979, 0.015], [8.649, 2.872, 9.039], [3.701, 0.434, 8.04], [1.001, 0.3, 9.165], [5.358, 5.858, 8.308], [6.74, 0.504, 9.116], [9.088, 8.743, 9.744], [2.864, 7.878, 0.813], [3.35, 4.077, 2.531], [4.936, 7.755, 2.348], [5.076, 1.75, 2.881], [6.264, 8.38, 7.774], [7.833, 1.227, 0.671], [0.321, 3.504, 9.85], [0.112, 4.093, 2.101], [3.046, 3.081, 9.165], [7.944, 0.653, 3.917], [2.433, 2.099, 0.881], [10.406, 10.163, 3.729], [9.239, 0.701, 7.432], [10.682, 5.325, 7.54], [4.26, 10.885, 10.827], [6.171, 5.418, 2.658]], "Zn": [[0.611, 7.007, 7.091], [7.099, 2.549, 4.502], [4.384, 9.157, 0.964], [1.399, 1.996, 5.833], [10.834, 9.555, 9.608]], "Zr": [[6.202, 4.833, 6.613], [6.747, 7.098, 9.495]]}}, "run_times": ["melt and quench on the learned potential PET-MAD-S 1.6 (with VASP's single points, to correct its pressure), 6 runs (99 to 101 atoms): 1,960 to 4,488 s each on 16 vCPUs (AMD EPYC, Intel Xeon).", "r²SCAN+rVV10 relaxation in VASP, 6 runs (99 to 101 atoms): 899 to 7,767 s each on 16 vCPUs (AMD EPYC, Intel Xeon).", "r²SCAN response to a field in VASP, 4 runs (99 to 101 atoms): 1,217 to 3,669 s each on 16 vCPUs (AMD EPYC, Intel Xeon).", "r²SCAN+rVV10 force constants in VASP, 4 runs (99 to 101 atoms): 1,658 to 3,219 s each on 16 vCPUs (AMD EPYC, Intel Xeon).", "r²SCAN+rVV10 elastic constants in VASP, 6 runs (99 to 101 atoms): 2,679 to 5,154 s each on 16 vCPUs (AMD EPYC, Intel Xeon).", "HSE06 levels in VASP, 4 runs (99 to 101 atoms): 280 to 552 s each on 16 vCPUs (AMD EPYC, Intel Xeon).", "r²SCAN optical spectrum in VASP, 4 runs (99 to 101 atoms): 1,610 to 2,424 s each on 16 vCPUs (AMD EPYC, Intel Xeon)."]}